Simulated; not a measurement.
{"series": "A free film of monoclinic (P2₁/c) ZrO2 with (011) faces, 8 layers of cations thick, at its crystal's own lattice, with n × (NH3 taken up) on each face of the cell", "what_changes": "the number n", "about": "These values are gathered from the members' own records, and the series may have further members that aren't given here. A pair of members is compared in the methods that have both. The methods disagree on it if two put it in opposite orders, each by more than any stated margin, and it's otherwise too close to tell if one is within that margin. Signs are counted likewise. A percentage is null where the mean size is within the margin. Agreement between methods doesn't show that they're right.", "quantities": [{"quantity": "the mean surface energy of its two faces, against free NH3 at 0 K, in J/m²", "methods_and_checks": ["Single points, in VASP unless another code is named, on r²SCAN+rVV10 structures that the learned potential PET-MAD searched, at 0 K with static nuclei. One-shot HSE06 is HSE06's energy and levels on r²SCAN+rVV10's orbitals, without self-consistency. r²SCAN+rVV10's adsorption energies of water, with no vibrations, against 10 heats measured on oxides' powders: 39% off on average (our mark is 25%), and 10 are too large in size; the changes between them are 59% off (mark 50%), and 26 of 33 go the right way. This missed our marks. r²SCAN+rVV10's adsorption energies of water and ammonia, with no vibrations, against 6 from thermal desorption off single faces of TiO2 and MgO: 24% off on average (our mark is 25%), and 5 are too large in size; the changes between them are 40% off (mark 50%), and 6 of 6 go the right way. This met our marks. r²SCAN+rVV10's surface energies with water, against 7 measured on powders: 62% off on average (our mark is 25%), and 0 are too large in size; the changes between them are 92% off (mark 50%), and 13 of 17 go the right way. This missed our marks. A search with twice the effort, from another seed, found a lower form, by over 0.02 J/m², in 3 of 34 films with an ending or moved ions that keep their phase. The largest gain was 0.09 J/m², or 8% of their mean surface energy. The records give the forms so found, but a film with no such start may have missed as much."], "members": [{"member": "n = 1", "r²SCAN+rVV10": 1.098, "r²SCAN": 0.939, "PBEsol": 0.864, "LDA": 0.931, "one-shot HSE06": 0.844}, {"member": "n = 3", "r²SCAN+rVV10": 0.324, "r²SCAN": 0.322, "PBEsol": 0.248, "LDA": -0.007, "one-shot HSE06": 0.408}], "agreement": {"margin": 0.02, "all methods": {"on_each_member's_sign": {"agree": 1, "disagree": 0, "too_close_to_tell": 1}, "on_each_pair's_order": {"agree": 1, "disagree": 0}}, "r²SCAN against r²SCAN+rVV10": {"on_each_member's_sign": {"agree": 2, "disagree": 0}, "on_each_pair's_order": {"agree": 1, "disagree": 0}, "mean_difference": -0.0805, "mean_absolute_difference_as_percent_of_the_mean_size": 11.3, "mean_absolute_difference_in_changes_between_members_as_percent_of_their_mean_size": 20.3}, "PBEsol against r²SCAN+rVV10": {"on_each_member's_sign": {"agree": 2, "disagree": 0}, "on_each_pair's_order": {"agree": 1, "disagree": 0}, "mean_difference": -0.155, "mean_absolute_difference_as_percent_of_the_mean_size": 21.8, "mean_absolute_difference_in_changes_between_members_as_percent_of_their_mean_size": 20.4}, "LDA against r²SCAN+rVV10": {"on_each_member's_sign": {"agree": 1, "disagree": 0, "too_close_to_tell": 1}, "on_each_pair's_order": {"agree": 1, "disagree": 0}, "mean_difference": -0.249, "mean_absolute_difference_as_percent_of_the_mean_size": 35.0, "mean_absolute_difference_in_changes_between_members_as_percent_of_their_mean_size": 21.2}, "one-shot HSE06 against r²SCAN+rVV10": {"on_each_member's_sign": {"agree": 2, "disagree": 0}, "on_each_pair's_order": {"agree": 1, "disagree": 0}, "mean_difference": -0.085, "mean_absolute_difference_as_percent_of_the_mean_size": 23.8, "mean_absolute_difference_in_changes_between_members_as_percent_of_their_mean_size": 43.7}}}, {"quantity": "the film's energy over the compound's usual crystal, against free NH3 at 0 K, in meV per cation", "methods_and_checks": ["Single points, in VASP unless another code is named, on r²SCAN+rVV10 structures that the learned potential PET-MAD searched, at 0 K with static nuclei. One-shot HSE06 is HSE06's energy and levels on r²SCAN+rVV10's orbitals, without self-consistency. r²SCAN+rVV10's adsorption energies of water, with no vibrations, against 10 heats measured on oxides' powders: 39% off on average (our mark is 25%), and 10 are too large in size; the changes between them are 59% off (mark 50%), and 26 of 33 go the right way. This missed our marks. r²SCAN+rVV10's adsorption energies of water and ammonia, with no vibrations, against 6 from thermal desorption off single faces of TiO2 and MgO: 24% off on average (our mark is 25%), and 5 are too large in size; the changes between them are 40% off (mark 50%), and 6 of 6 go the right way. This met our marks. r²SCAN+rVV10's surface energies with water, against 7 measured on powders: 62% off on average (our mark is 25%), and 0 are too large in size; the changes between them are 92% off (mark 50%), and 13 of 17 go the right way. This missed our marks. A search with twice the effort, from another seed, found a lower form, by over 0.02 J/m², in 3 of 34 films with an ending or moved ions that keep their phase. The largest gain was 0.09 J/m², or 8% of their mean surface energy. The records give the forms so found, but a film with no such start may have missed as much."], "members": [{"member": "n = 1", "r²SCAN+rVV10": 324.9, "r²SCAN": 278.0, "PBEsol": 255.8, "LDA": 275.6, "one-shot HSE06": 249.6}, {"member": "n = 3", "r²SCAN+rVV10": 95.9, "r²SCAN": 95.4, "PBEsol": 73.4, "LDA": -2.2, "one-shot HSE06": 120.7}], "agreement": {"margin": 3.0, "all methods": {"on_each_member's_sign": {"agree": 1, "disagree": 0, "too_close_to_tell": 1}, "on_each_pair's_order": {"agree": 1, "disagree": 0}}, "r²SCAN against r²SCAN+rVV10": {"on_each_member's_sign": {"agree": 2, "disagree": 0}, "on_each_pair's_order": {"agree": 1, "disagree": 0}, "mean_difference": -23.7, "mean_absolute_difference_as_percent_of_the_mean_size": 11.3, "mean_absolute_difference_in_changes_between_members_as_percent_of_their_mean_size": 20.3}, "PBEsol against r²SCAN+rVV10": {"on_each_member's_sign": {"agree": 2, "disagree": 0}, "on_each_pair's_order": {"agree": 1, "disagree": 0}, "mean_difference": -45.8, "mean_absolute_difference_as_percent_of_the_mean_size": 21.8, "mean_absolute_difference_in_changes_between_members_as_percent_of_their_mean_size": 20.3}, "LDA against r²SCAN+rVV10": {"on_each_member's_sign": {"agree": 1, "disagree": 0, "too_close_to_tell": 1}, "on_each_pair's_order": {"agree": 1, "disagree": 0}, "mean_difference": -73.7, "mean_absolute_difference_as_percent_of_the_mean_size": 35.0, "mean_absolute_difference_in_changes_between_members_as_percent_of_their_mean_size": 21.3}, "one-shot HSE06 against r²SCAN+rVV10": {"on_each_member's_sign": {"agree": 2, "disagree": 0}, "on_each_pair's_order": {"agree": 1, "disagree": 0}, "mean_difference": -25.2, "mean_absolute_difference_as_percent_of_the_mean_size": 23.8, "mean_absolute_difference_in_changes_between_members_as_percent_of_their_mean_size": 43.7}}}, {"quantity": "the film's gap, in eV", "methods_and_checks": ["Single points, in VASP unless another code is named, on r²SCAN+rVV10 structures that the learned potential PET-MAD searched, at 0 K with static nuclei. One-shot HSE06 is HSE06's energy and levels on r²SCAN+rVV10's orbitals, without self-consistency. The crystals' ionisation energies in HSE06, one-shot or self-consistent, against 9 from photoemission on oxides and GaN: 7% off on average (our mark is 10%), and 3 are too large in size; the changes between them are 71% off (mark 50%), and 24 of 27 go the right way. This missed our marks. A search with twice the effort, from another seed, found a lower form, by over 0.02 J/m², in 3 of 34 films with an ending or moved ions that keep their phase. The largest gain was 0.09 J/m², or 8% of their mean surface energy. The records give the forms so found, but a film with no such start may have missed as much. With hydrogen on the faces, the levels depend on which of several nearly tied arrangements is lowest. In 33 of our first 94 watered films with several forms, those within 0.1 eV of each other differed by over 0.5 eV in the vacuum's step, and by up to 1.9 eV, or 30% of an ionisation energy. One-shot gaps are wider than self-consistent ones by 10% in TiO2, 32% in CeO2, and within 5% of them in our other compounds that had both."], "members": [{"member": "n = 1", "r²SCAN+rVV10": 4.06, "one-shot HSE06": 5.2}, {"member": "n = 3", "r²SCAN+rVV10": 3.52, "one-shot HSE06": 4.17}], "agreement": {"margin": 0.05, "one-shot HSE06 against r²SCAN+rVV10": {"on_each_member's_sign": {"agree": 2, "disagree": 0}, "on_each_pair's_order": {"agree": 1, "disagree": 0}, "mean_difference": 0.895, "mean_absolute_difference_as_percent_of_the_mean_size": 23.6, "mean_absolute_difference_in_changes_between_members_as_percent_of_their_mean_size": 90.7}}}, {"quantity": "the crystal's ionisation energy through the film's faces, as their mean, in eV", "methods_and_checks": ["Single points, in VASP unless another code is named, on r²SCAN+rVV10 structures that the learned potential PET-MAD searched, at 0 K with static nuclei. One-shot HSE06 is HSE06's energy and levels on r²SCAN+rVV10's orbitals, without self-consistency. The crystals' ionisation energies in HSE06, one-shot or self-consistent, against 9 from photoemission on oxides and GaN: 7% off on average (our mark is 10%), and 3 are too large in size; the changes between them are 71% off (mark 50%), and 24 of 27 go the right way. This missed our marks. A search with twice the effort, from another seed, found a lower form, by over 0.02 J/m², in 3 of 34 films with an ending or moved ions that keep their phase. The largest gain was 0.09 J/m², or 8% of their mean surface energy. The records give the forms so found, but a film with no such start may have missed as much. With hydrogen on the faces, the levels depend on which of several nearly tied arrangements is lowest. In 33 of our first 94 watered films with several forms, those within 0.1 eV of each other differed by over 0.5 eV in the vacuum's step, and by up to 1.9 eV, or 30% of an ionisation energy. One-shot gaps are wider than self-consistent ones by 10% in TiO2, 32% in CeO2, and within 5% of them in our other compounds that had both."], "members": [{"member": "n = 1", "r²SCAN+rVV10": 6.11, "one-shot HSE06": 6.84}, {"member": "n = 3", "r²SCAN+rVV10": 4.43, "one-shot HSE06": 5.16}], "agreement": {"margin": 0.05, "one-shot HSE06 against r²SCAN+rVV10": {"on_each_member's_sign": {"agree": 2, "disagree": 0}, "on_each_pair's_order": {"agree": 1, "disagree": 0}, "mean_difference": 0.73, "mean_absolute_difference_as_percent_of_the_mean_size": 13.9, "mean_absolute_difference_in_changes_between_members_as_percent_of_their_mean_size": 0.0}}}, {"quantity": "the energy of the change from the bare film, against free NH3 at 0 K, in eV for each (NH3 taken up)", "methods_and_checks": ["Single points, in VASP unless another code is named, on r²SCAN+rVV10 structures that the learned potential PET-MAD searched, at 0 K with static nuclei. One-shot HSE06 is HSE06's energy and levels on r²SCAN+rVV10's orbitals, without self-consistency. r²SCAN+rVV10's adsorption energies of water, with no vibrations, against 10 heats measured on oxides' powders: 39% off on average (our mark is 25%), and 10 are too large in size; the changes between them are 59% off (mark 50%), and 26 of 33 go the right way. This missed our marks. r²SCAN+rVV10's adsorption energies of water and ammonia, with no vibrations, against 6 from thermal desorption off single faces of TiO2 and MgO: 24% off on average (our mark is 25%), and 5 are too large in size; the changes between them are 40% off (mark 50%), and 6 of 6 go the right way. This met our marks. r²SCAN+rVV10's surface energies with water, against 7 measured on powders: 62% off on average (our mark is 25%), and 0 are too large in size; the changes between them are 92% off (mark 50%), and 13 of 17 go the right way. This missed our marks. A search with twice the effort, from another seed, found a lower form, by over 0.02 J/m², in 3 of 34 films with an ending or moved ions that keep their phase. The largest gain was 0.09 J/m², or 8% of their mean surface energy. The records give the forms so found, but a film with no such start may have missed as much."], "members": [{"member": "n = 1", "r²SCAN+rVV10": -1.666, "r²SCAN": -1.538, "PBEsol": -1.482, "LDA": -1.794, "one-shot HSE06": -1.521}, {"member": "n = 3", "r²SCAN+rVV10": -1.166, "r²SCAN": -1.0, "PBEsol": -0.98, "LDA": -1.339, "one-shot HSE06": -0.851}], "agreement": {"margin": 0.03, "all methods": {"on_each_member's_sign": {"agree": 2, "disagree": 0}, "on_each_pair's_order": {"agree": 1, "disagree": 0}}, "r²SCAN against r²SCAN+rVV10": {"on_each_member's_sign": {"agree": 2, "disagree": 0}, "on_each_pair's_order": {"agree": 1, "disagree": 0}, "mean_difference": 0.147, "mean_absolute_difference_as_percent_of_the_mean_size": 10.4, "mean_absolute_difference_in_changes_between_members_as_percent_of_their_mean_size": 7.6}, "PBEsol against r²SCAN+rVV10": {"on_each_member's_sign": {"agree": 2, "disagree": 0}, "on_each_pair's_order": {"agree": 1, "disagree": 0}, "mean_difference": 0.185, "mean_absolute_difference_as_percent_of_the_mean_size": 13.1, "mean_absolute_difference_in_changes_between_members_as_percent_of_their_mean_size": 0.4}, "LDA against r²SCAN+rVV10": {"on_each_member's_sign": {"agree": 2, "disagree": 0}, "on_each_pair's_order": {"agree": 1, "disagree": 0}, "mean_difference": -0.151, "mean_absolute_difference_as_percent_of_the_mean_size": 10.6, "mean_absolute_difference_in_changes_between_members_as_percent_of_their_mean_size": 9.0}, "one-shot HSE06 against r²SCAN+rVV10": {"on_each_member's_sign": {"agree": 2, "disagree": 0}, "on_each_pair's_order": {"agree": 1, "disagree": 0}, "mean_difference": 0.23, "mean_absolute_difference_as_percent_of_the_mean_size": 16.2, "mean_absolute_difference_in_changes_between_members_as_percent_of_their_mean_size": 34.0}}}, {"quantity": "the mean surface stress, in N/m", "methods_and_checks": ["Single points, in VASP unless another code is named, on r²SCAN+rVV10 structures that the learned potential PET-MAD searched, at 0 K with static nuclei. One-shot HSE06 is HSE06's energy and levels on r²SCAN+rVV10's orbitals, without self-consistency. It hasn't been checked against measurements. A search with twice the effort, from another seed, found a lower form, by over 0.02 J/m², in 3 of 34 films with an ending or moved ions that keep their phase. The largest gain was 0.09 J/m², or 8% of their mean surface energy. The records give the forms so found, but a film with no such start may have missed as much."], "members": [{"member": "n = 1", "r²SCAN+rVV10": -0.43}, {"member": "n = 3", "r²SCAN+rVV10": -0.22}]}]}